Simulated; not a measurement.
{"formula": "C12H22Co5O14", "space_group": "P-1", "property": "electric field gradients and quadrupole couplings", "method": {"name": "r²SCAN+rVV10", "program": "dft", "known_error": "In our tests on 74 crystals, none a known magnet or with a U, 83 quadrupole couplings lay typically 10% from the measured ones, but small ones can be far off, and in four salts with nearly degenerate d orbitals Fe's Mössbauer splittings were mostly 1.6 to 3 times too large."}, "notes": ["The gradients are for atoms at rest. Vzz is the tensor's principal value of largest size. A coupling is the size of eQVzz/h, for the isotope's tabulated quadrupole moment Q (Stone, IAEA, INDC(NDS)-0833, 2021). A site's number counts its element's sites in the structure's order.", "The gradients are those of the magnetic state, whose order, uneven filling of the orbitals or slight distortion can give a site a gradient or an asymmetry that the structure's symmetry forbids. Where it makes a site's atoms differ, the largest is given. An NQR line leaves out the hyperfine field of that order, which would split it.", "Our tests had no ²H. Where water or a CH₃, NH₃ or NH₄ group turns, a measured coupling is an average, and can be far smaller.", "The remaining notes are on the crystal's structure and ground state.", "Without a U, the gap in r²SCAN+rVV10 of a compound with moments on an open d shell can be several times too narrow.", "r²SCAN+rVV10 can choose the wrong magnetic order, or give one to a crystal that really has none."], "caution": "Some of these results are doubtful; see the notes after them.", "values": {"sites": {"Co1": {"Vzz_1e21_V_per_m2": -14.7, "asymmetry": 0.41, "Vzz_axis": "towards a neighbouring O", "isotope": "59Co", "quadrupole_coupling_size_MHz": 149, "highest_NQR_line_MHz": 31.3}, "Co2": {"Vzz_1e21_V_per_m2": 9.64, "asymmetry": 0.25, "Vzz_axis": "at 65° to its shortest bond (to O)", "isotope": "59Co", "quadrupole_coupling_size_MHz": 97.9, "highest_NQR_line_MHz": 20.8}, "Co3": {"Vzz_1e21_V_per_m2": -12.7, "asymmetry": 0.37, "Vzz_axis": "at 82° to its shortest bond (to O)", "isotope": "59Co", "quadrupole_coupling_size_MHz": 129, "highest_NQR_line_MHz": 27.3}, "H1": {"Vzz_1e21_V_per_m2": 2.72, "asymmetry": 0.03, "isotope": "2H", "quadrupole_coupling_size_MHz": 0.188, "highest_NQR_line_MHz": 0.142}, "H2": {"Vzz_1e21_V_per_m2": 2.73, "asymmetry": 0.02, "isotope": "2H", "quadrupole_coupling_size_MHz": 0.189, "highest_NQR_line_MHz": 0.142}, "H3": {"Vzz_1e21_V_per_m2": 4.17, "asymmetry": 0.02, "isotope": "2H", "quadrupole_coupling_size_MHz": 0.288, "highest_NQR_line_MHz": 0.218}, "H4": {"Vzz_1e21_V_per_m2": 2.75, "asymmetry": 0.03, "isotope": "2H", "quadrupole_coupling_size_MHz": 0.19, "highest_NQR_line_MHz": 0.144}, "H5": {"Vzz_1e21_V_per_m2": 2.74, "asymmetry": 0.04, "isotope": "2H", "quadrupole_coupling_size_MHz": 0.189, "highest_NQR_line_MHz": 0.144}, "H6": {"Vzz_1e21_V_per_m2": 2.77, "asymmetry": 0.02, "isotope": "2H", "quadrupole_coupling_size_MHz": 0.192, "highest_NQR_line_MHz": 0.145}, "H7": {"Vzz_1e21_V_per_m2": 2.7, "asymmetry": 0.05, "isotope": "2H", "quadrupole_coupling_size_MHz": 0.186, "highest_NQR_line_MHz": 0.142}, "H8": {"Vzz_1e21_V_per_m2": 4.44, "asymmetry": 0.01, "isotope": "2H", "quadrupole_coupling_size_MHz": 0.307, "highest_NQR_line_MHz": 0.231}, "H9": {"Vzz_1e21_V_per_m2": 2.76, "asymmetry": 0.03, "isotope": "2H", "quadrupole_coupling_size_MHz": 0.19, "highest_NQR_line_MHz": 0.144}, "H10": {"Vzz_1e21_V_per_m2": 4.14, "asymmetry": 0.01, "isotope": "2H", "quadrupole_coupling_size_MHz": 0.286, "highest_NQR_line_MHz": 0.215}, "H11": {"Vzz_1e21_V_per_m2": 2.75, "asymmetry": 0.03, "isotope": "2H", "quadrupole_coupling_size_MHz": 0.19, "highest_NQR_line_MHz": 0.144}, "C1": {"Vzz_1e21_V_per_m2": 0.64, "asymmetry": 0.28}, "C2": {"Vzz_1e21_V_per_m2": 3.92, "asymmetry": 0.53}, "C3": {"Vzz_1e21_V_per_m2": 0.5, "asymmetry": 0.99}, "C4": {"Vzz_1e21_V_per_m2": -0.47, "asymmetry": 0.79}, "C5": {"Vzz_1e21_V_per_m2": 0.35, "asymmetry": 0.59}, "C6": {"Vzz_1e21_V_per_m2": 3.81, "asymmetry": 0.46}, "O1": {"Vzz_1e21_V_per_m2": -12.8, "asymmetry": 0.49, "isotope": "17O", "quadrupole_coupling_size_MHz": 7.94, "highest_NQR_line_MHz": 2.28}, "O2": {"Vzz_1e21_V_per_m2": 10.0, "asymmetry": 0.47, "isotope": "17O", "quadrupole_coupling_size_MHz": 6.22, "highest_NQR_line_MHz": 1.79}, "O3": {"Vzz_1e21_V_per_m2": 10.4, "asymmetry": 0.82, "isotope": "17O", "quadrupole_coupling_size_MHz": 6.46, "highest_NQR_line_MHz": 1.76}, "O4": {"Vzz_1e21_V_per_m2": -11.8, "asymmetry": 0.73, "isotope": "17O", "quadrupole_coupling_size_MHz": 7.33, "highest_NQR_line_MHz": 2.03}, "O5": {"Vzz_1e21_V_per_m2": 9.26, "asymmetry": 0.14, "isotope": "17O", "quadrupole_coupling_size_MHz": 5.73, "highest_NQR_line_MHz": 1.71}, "O6": {"Vzz_1e21_V_per_m2": 11.7, "asymmetry": 0.11, "isotope": "17O", "quadrupole_coupling_size_MHz": 7.23, "highest_NQR_line_MHz": 2.16}, "O7": {"Vzz_1e21_V_per_m2": -11.3, "asymmetry": 0.81, "isotope": "17O", "quadrupole_coupling_size_MHz": 6.98, "highest_NQR_line_MHz": 1.9}}}, "structure": {"cell": {"a": 6.285, "b": 6.94, "c": 11.312, "alpha": 80.33, "beta": 84.35, "gamma": 74}, "sites": [["Co", "1a", 0, 0, 0], ["Co", "2i", 0.2996, 0.5885, 0.087], ["Co", "2i", 0.3399, 0.2103, 0.9487], ["H", "2i", 0.0601, 0.5142, 0.718], ["H", "2i", 0.0584, 0.7291, 0.4483], ["H", "2i", 0.0462, 0.2259, 0.8146], ["H", "2i", 0.0926, 0.9392, 0.6052], ["H", "2i", 0.1565, 0.3103, 0.3551], ["H", "2i", 0.2845, 0.5388, 0.5056], ["H", "2i", 0.31, 0.7419, 0.6642], ["H", "2i", 0.2977, 0.5877, 0.8504], ["H", "2i", 0.2981, 0.9753, 0.409], ["H", "2i", 0.3729, 0.8638, 0.9017], ["H", "2i", 0.4746, 0.2187, 0.5417], ["C", "2i", 0.0102, 0.3223, 0.3062], ["C", "2i", 0.088, 0.2362, 0.1904], ["C", "2i", 0.1568, 0.7741, 0.617], ["C", "2i", 0.2111, 0.7028, 0.4948], ["C", "2i", 0.367, 0.8106, 0.4169], ["C", "2i", 0.4159, 0.7609, 0.2899], ["O", "2i", 0.0043, 0.8869, 0.8376], ["O", "2i", 0.027, 0.2587, 0.8956], ["O", "2i", 0.2425, 0.2954, 0.1248], ["O", "2i", 0.3108, 0.6501, 0.2567], ["O", "2i", 0.344, 0.8913, 0.9839], ["O", "2i", 0.3594, 0.5006, 0.9212], ["O", "2i", 0.4417, 0.164, 0.774]], "relaxed_in": "r²SCAN+rVV10", "starting_structure": "a measured one from the Crystallography Open Database"}, "ground_state": {"method": "r²SCAN+rVV10", "program": "dft", "energy_above_hull_meV_per_atom": 88, "magnetic_order": "ferrimagnetic", "kind_of_order_is_decided_in_this_method": false}, "notes_on_the_results": {"notes": ["By Löwdin's projections, Co1's d orbitals hold 7.31 electrons, and dxy + dx²−y² − (dxz + dyz)/2 − dz² is −0.63, with z along the axis of Vzz; Co2's d orbitals hold 7.28 electrons, and dxy + dx²−y² − (dxz + dyz)/2 − dz² is +0.34, with z along the axis of Vzz; Co3's d orbitals hold 7.29 electrons, and dxy + dx²−y² − (dxz + dyz)/2 − dz² is −0.49, with z along the axis of Vzz. These counts move charge from anions to cations, so they compare only between sites with like neighbours, and to about 0.03 electron. A positive imbalance makes Vzz more positive, but uneven p orbitals, which aren't counted, often outweigh it.", "Where the asymmetry is near 1, Vzz's sign and axis say little.", "The remaining notes are on the crystal's structure and ground state.", "The magnetic order is undecided, since the lowest states are too close to rank with confidence."]}, "run_times": {"this_property": ["r²SCAN+rVV10 single point with electric field gradients (53 atoms, 100 k-points, spin-polarised): 3.9 min on 16 vCPUs (AMD EPYC).", "r²SCAN+rVV10 single point (53 atoms, 100 k-points, spin-polarised): 4.2 min on 16 vCPUs (AMD EPYC).", "Together these used 2.2 vCPU-hours."]}}